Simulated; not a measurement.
{"formula": "LaTeCl", "space_group": "Pnma", "property": "band gap", "method": {"name": "HSE06, without phonons or spin–orbit coupling, but for the values that name the coupling", "program": "dft", "known_error": "In our tests on 150 semiconductors to which it gave 1 to 4 eV, HSE06 missed the measured gap by 0.3 eV on average, and was up to about 1 eV too narrow in ionic ones."}, "notes": ["The change that spin–orbit coupling makes to the gap is from HSE06 made self-consistent with it.", "In our tests on 16 gaps under 4 eV, HSE06 with the coupling was 0.2 eV narrower than measured on average, and it can be 1 eV narrower in an ionic crystal."], "values": {"band_gap_eV": 1.54, "gap_type": "direct", "valence_top_at": "Γ", "conduction_bottom_at": "Γ", "least_direct_gap_eV": 1.54, "band_gap_with_spin_orbit_eV": 1.33, "least_direct_gap_with_spin_orbit_eV": 1.33}, "structure": {"cell": {"a": 7.963, "b": 4.523, "c": 9.409}, "sites": [["La", "4c", 0.2379, 0.25, 0.1311], ["Te", "4c", 0.4621, 0.25, 0.8311], ["Cl", "4c", 0.3649, 0.25, 0.4404]], "relaxed_in": "r²SCAN+rVV10", "starting_structure": "a calculated one from the Materials Project"}, "ground_state": {"method": "r²SCAN+rVV10", "program": "dft", "energy_above_hull_meV_per_atom": 0, "band_gap_eV": 1.18, "band_gap_with_spin_orbit_eV": 1.01, "magnetic_order": "none"}, "run_times": {"this_property": ["HSE06 single point with band energies (12 atoms, 54 k-points, bands at 3 k-points): 47 s on 16 vCPUs (AMD EPYC).", "HSE06 single point (12 atoms, 18 k-points): 14 s on 16 vCPUs (AMD EPYC).", "HSE06+SOC single point (12 atoms, 18 k-points): 98 s on 16 vCPUs (AMD EPYC).", "Together these used 42 vCPU-minutes."]}}